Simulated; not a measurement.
{"formula": "CoHPO3·H2O", "space_group": "Pca2_1", "property": "magnetic ground state among collinear orders", "method": {"name": "r²SCAN+U+rVV10 (U = 2.3 eV on Co)", "program": "dft", "known_error": "On oxides and halides with a U in our tests, it told rightly whether a magnet has a net moment or is an antiferromagnet in 158 of 184, missed measured ordered moments by 0.3 μB on average, and gave an order to 10 of 11 that really have none. Its competing phases and elements may have used any of our builds. Put on one zero, their energies agreed within 0.13 meV per atom in nine of ten, but about one magnetic run in fifty ended in another state."}, "notes": ["The moments are spins alone, and a site's is that within a sphere whose radius is about 0.4 of its atom's shortest bond.", "A label such as Co1 counts that element's sites, in the structure's order.", "In our tests on oxides, the gap in r²SCAN with a U missed measured ones by 0.5 eV on average, and was about as often too wide as too narrow."], "caution": "Some of these results are doubtful; see the notes after them.", "values": {"magnetic_order": "antiferromagnetic", "kind_of_order_is_decided_in_this_method": true, "net_moment_μB_per_formula_unit": 0.0, "site_moments_μB": {"Co1": [2.63, -2.63], "Co2": [2.63, -2.63], "O4": [0.05, -0.05], "O5": [0.05, -0.05], "O6": [0.04, -0.04], "O7": [0.04, -0.04]}, "list_of_orders": [{"order": "the ground state's order (spins opposed in none of the Co1–Co2 pairs at 2.99 Å, none at 3.16 Å, all at 3.59 Å and none at 6.19 Å)", "energy_meV_per_magnetic_atom": -1.3}, {"order": "spins opposed in none of the Co1–Co2 pairs at 2.99 Å, none at 3.16 Å, all at 3.59 Å and all at 6.19 Å", "energy_meV_per_magnetic_atom": -1.3}, {"order": "spins opposed in none of the Co1–Co2 pairs at 2.99 Å, all at 3.16 Å, none at 3.59 Å and none at 6.19 Å", "energy_meV_per_magnetic_atom": -0.7}, {"order": "spins opposed in none of the Co1–Co2 pairs at 2.99 Å, all at 3.16 Å, none at 3.59 Å and all at 6.19 Å", "energy_meV_per_magnetic_atom": -0.7}, {"order": "parallel spins", "energy_meV_per_magnetic_atom": 0}, {"order": "spins opposed in all of the Co1–Co2 pairs at 2.99 Å, all at 3.16 Å, all at 3.59 Å and all at 6.19 Å", "energy_meV_per_magnetic_atom": 3.5}]}, "structure": {"cell": {"a": 8.97, "b": 7.781, "c": 10.087}, "sites": [["Co", "4a", 0.0944, 0.1257, 0], ["Co", "4a", 0.0925, 0.1315, 0.3557], ["H", "4a", 0.0139, 0.7323, 0.1783], ["H", "4a", 0.044, 0.5827, 0.5163], ["H", "4a", 0.0641, 0.4011, 0.2109], ["H", "4a", 0.1307, 0.4686, 0.0059], ["H", "4a", 0.1368, 0.4576, 0.3493], ["H", "4a", 0.2207, 0.742, 0.7594], ["P", "4a", 0.0918, 0.1359, 0.6772], ["P", "4a", 0.2471, 0.7664, 0.8953], ["O", "4a", 0.0068, 0.9625, 0.6757], ["O", "4a", 0.0573, 0.387, 0.0457], ["O", "4a", 0.0596, 0.3857, 0.308], ["O", "4a", 0.1105, 0.8747, 0.4048], ["O", "4a", 0.1126, 0.8646, 0.9511], ["O", "4a", 0.1858, 0.1568, 0.8031], ["O", "4a", 0.1861, 0.1644, 0.5524], ["O", "4a", 0.23, 0.5909, 0.4589]], "relaxed_in": "r²SCAN+U+rVV10 (U = 2.3 eV on Co)", "starting_structure": "a measured one from the Crystallography Open Database"}, "ground_state": {"method": "r²SCAN+U+rVV10", "program": "dft", "energy_above_hull_meV_per_atom": 11}, "notes_on_the_results": {"notes": ["By their coarse meshes of k-points, the list's energies can be several meV off.", "The lowest calculated mixture of competing phases rests on the fitted energy of Co, with which that metal's compounds are usually off by 0.1 eV for each of its atoms, and seldom by over 0.3. Alloys and other metal-rich compounds of Co are left out in r²SCAN+U+rVV10, and one of them might lower the mixture.", "Spins are parallel out to 3.16 Å, and opposed in all of the Co1–Co2 pairs at 3.59 Å and in none of the Co1–Co1 pairs at 4.89 Å. The spins form (001) layers 1.5 to 3.6 Å apart, two up and two down.", "This is the lowest state found from 54 collinear starts. The list's distances and energies, per Co, are from rougher runs with fewer k-points, on the structure relaxed from parallel spins. With the full k-points, and relaxed only where that promised a gain, this state lies 1.3 meV per Co below parallel spins. Relaxing this order promised next to no gain, so its structure is the one to which the parallel start relaxed. The list leaves out further states, from −0.6 up.", "The electrons with a U may settle in several states, and this is the lowest that a search found in this cell."]}}